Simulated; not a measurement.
{"formula": "Zn3(AsO4)2·8H2O", "space_group": "C2/m", "property": "Seebeck coefficient against doping and temperature", "of": {"carriers": "electrons"}, "method": {"name": "Boltzmann equation at a constant relaxation time, on HSE06's bands with spin–orbit coupling, as our own script fitted them to its levels and r²SCAN's", "program": "The DFT code and BoltzTraP2 26.3.1", "known_error": "In our only tests with gaps over 1 eV in r²SCAN, on three oxides and TiCoSb, whose gaps reach 2.2 eV, it fell short of all 14 measured coefficients, typically by a third."}, "notes": ["BoltzTraP2 interpolated the bands from 128 k-points that symmetry leaves distinct, and misses further points near the edges by about 1 meV.", "Each mass is that of one parabolic band with as many electrons and the same conductivity or Seebeck coefficient.", "The values without an axis are for grains of all orientations side by side. In so low a symmetry the axes are the conductivity's principal ones, which are found anew at each doping and temperature.", "While one sign of carrier conducts, the coefficient depends on how the relaxation time changes with energy, and not on its length. The second set of values has scattering in proportion to the density of states, which in doped crystals missed measurements by more, nearly always falling short, and sometimes had the wrong sign.", "The highest power factor is sought among the dopings of 10¹⁷ to 10²¹ per cm³ that give the coefficient the carriers' own sign, and leave the Fermi level within 0.5 eV of the gap.", "Doping only moves the Fermi level in the static crystal's bands, which is crude at 10²¹ per cm³. Phonon drag and polarons are left out, and whether the crystal can be so doped or so heated isn't calculated.", "The remaining notes are on the crystal's structure and ground state.", "The gap in r²SCAN+rVV10 is typically 20 to 30% too narrow, by our tests."], "caution": "Some of these results are doubtful; see the notes after them.", "structure": {"cell": {"a": 10.18, "b": 13.063, "c": 4.724, "beta": 105.2}, "sites": [["Zn", "2a", 0, 0, 0], ["Zn", "4g", 0, 0.3816, 0], ["H", "8j", 0.0346, 0.2132, 0.2813], ["H", "8j", 0.1224, 0.083, 0.64], ["H", "8j", 0.1261, 0.2965, 0.4869], ["H", "8j", 0.1879, 0.1322, 0.9509], ["As", "4i", 0.315, 0, 0.3742], ["O", "4i", 0.1474, 0, 0.3804], ["O", "4i", 0.4063, 0, 0.7279], ["O", "8j", 0.0992, 0.1176, 0.8077], ["O", "8j", 0.1003, 0.2684, 0.2865], ["O", "8j", 0.159, 0.3895, 0.7901]], "relaxed_in": "r²SCAN+rVV10", "starting_structure": "a measured one from the Crystallography Open Database"}, "values": {"net_doping_per_cm3": [1e+18, 1e+19, 1e+20, 1e+21], "seebeck_coefficient_microvolt_per_K": {"300 K": [-388, -198, -60, null], "600 K": [-477, -282, -112, null], "900 K": [-531, -334, -153, null]}, "seebeck_coefficient_with_scattering_by_density_of_states_microvolt_per_K": {"300 K": [-339, -157, -38, null], "600 K": [-429, -236, -76, null], "900 K": [-480, -285, -110, null]}, "seebeck_coefficient_by_axis_microvolt_per_K": {"best conducting": {"300 K": [-388, -198, -61, null], "600 K": [-478, -283, -113, null], "900 K": [-532, -335, -155, null]}, "second": {"300 K": [-388, -198, -61, null], "600 K": [-477, -282, -112, null], "900 K": [-531, -334, -153, null]}, "third": {"300 K": [-388, -198, -60, null], "600 K": [-476, -281, -111, null], "900 K": [-529, -332, -150, null]}}, "conductivity_over_relaxation_time_1e18_per_ohm_m_s": {"300 K": [0.063, 0.63, 6.0, null], "600 K": [0.062, 0.62, 5.9, null], "900 K": [0.06, 0.6, 5.8, null]}, "conductivity_over_relaxation_time_by_axis_1e18_per_ohm_m_s": {"best conducting": {"300 K": [0.069, 0.69, 6.6, null], "600 K": [0.068, 0.67, 6.5, null], "900 K": [0.066, 0.66, 6.4, null]}, "second": {"300 K": [0.063, 0.62, 6.0, null], "600 K": [0.061, 0.61, 5.9, null], "900 K": [0.059, 0.59, 5.7, null]}, "third": {"300 K": [0.058, 0.58, 5.5, null], "600 K": [0.057, 0.56, 5.4, null], "900 K": [0.055, 0.54, 5.2, null]}}, "fermi_level_above_the_conduction_band_bottom_eV": {"300 K": [-0.05, 0.02, 0.17, null], "600 K": [-0.16, -0.03, 0.16, null], "900 K": [-0.29, -0.1, 0.13, null]}, "conductivity_mass_in_electron_masses": {"300 K": [0.44, 0.45, 0.47, null], "600 K": [0.46, 0.46, 0.48, null], "900 K": [0.47, 0.47, 0.49, null]}, "seebeck_mass_in_electron_masses": {"300 K": [0.44, 0.44, 0.44, null], "600 K": [0.44, 0.44, 0.45, null], "900 K": [0.44, 0.45, 0.45, null]}, "highest_power_factor_over_relaxation_time_1e10_W_per_m_K2_s": {"300 K": 2.8, "600 K": 7.6, "900 K": 14}, "doping_at_that_power_factor_per_cm3": {"300 K": 3e+19, "600 K": 7e+19, "900 K": 1e+20}, "seebeck_coefficient_at_that_power_factor_microvolt_per_K": {"300 K": -130, "600 K": -136, "900 K": -135}, "gap_of_these_bands_eV": 5.42}, "ground_state": {"method": "r²SCAN+rVV10", "program": "dft", "energy_above_hull_meV_per_atom": 0, "magnetic_order": "none"}, "notes_on_the_results": {"notes": ["The bands are r²SCAN's, corrected by a fit to HSE06's own levels at 38 k-points. Near the edges the fit misses a point that is left out of it by about 6 meV, on average.", "The bands have a gap of 5.42 eV, against a gap of 4.03 eV in r²SCAN with spin–orbit coupling.", "Within 0.3 eV of their bottom, the conduction bands have minima at Γ (one valley). Near the valence band's top the fit misses one of HSE06's own levels by 38 meV.", "A null Seebeck coefficient at one doping is where the Fermi level would lie over 0.5 eV beyond the gap, which wasn't calculated.", "The remaining notes are on the crystal's structure and ground state.", "Learned potentials relaxed some other structures of this formula and put them higher, and DFT didn't calculate them, so one may still be lower."]}, "run_times": {"this_property": ["r²SCAN single point (37 atoms, 36 k-points): 15 s on 4 vCPUs (AMD EPYC).", "r²SCAN single point (37 atoms, 144 k-points): 11 s on 16 vCPUs (AMD EPYC).", "r²SCAN single point with band energies, 3 runs (37 atoms, 36 k-points): from 6 s (bands at 15 k-points) to 12 s (bands at 92 k-points) on 16 vCPUs (AMD EPYC), summing to 25 s.", "r²SCAN+SOC single point with band energies, 5 runs (37 atoms, 36 k-points): from 16 s (bands at 6 k-points) to 84 s (bands at 80 k-points) on 16 vCPUs, summing to 3.3 min.", "Gaussian-process model of a hybrid's correction to the bands, 3 runs: 1 to 2 s each on 4 vCPUs (AMD EPYC), summing to 4 s.", "HSE06+SOC single point with band energies, 3 runs (37 atoms, 16 k-points, light settings): from 2.1 min (bands at 9 k-points) to 2.3 min (bands at 12 k-points) on 32 vCPUs (Intel Xeon), summing to 6.8 min.", "BoltzTraP2, band interpolation and Boltzmann transport (37 atoms, 12 bands, 128 irreducible k-points): 5 s on 4 vCPUs (AMD EPYC).", "BoltzTraP2, band interpolation and search for valleys (37 atoms, 12 bands, 128 irreducible k-points): 3 s on 4 vCPUs (AMD EPYC).", "Together these used 4.7 vCPU-hours."]}}